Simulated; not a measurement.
{"formula": "Sc6Fe2Ga", "space_group": "Immm", "property": "relaxed structure and formation energy", "method": {"name": "r²SCAN", "program": "dft", "known_error": "On magnetic metals in our tests, it missed measured formation enthalpies by 0.08 eV per atom and volumes by 2% on average. Its competing phases and elements may have used any of our builds. Put on one zero, their energies agreed within 0.13 meV per atom in nine of ten, but about one magnetic run in fifty ended in another state."}, "notes": ["A learned potential took the relaxation's first steps, and DFT finished it. No distortion of lower symmetry was looked for, except any that an order of spins or orbitals brings, so the crystal may be unstable against one.", "The hull is built from a list of measured and predicted phases of these elements, in the same method. Most of those were relaxed by a learned potential and then loosely by DFT, which in a few left the potential's cell as it was.", "In our tests the cohesive energies of 22 transition metals missed by 0.4 eV per atom on average, and a compound carries its elements' errors in proportion.", "The states at the Fermi level are averaged over about 0.1 eV.", "A label such as Sc1 counts that element's sites, in the structure's order.", "The formation energy is relative to hcp Sc (ferromagnetic in r²SCAN, unlike the real metal; the moments lower that metal by about 40 meV per Sc atom), ferromagnetic bcc Fe and α-Ga.", "Our list of phases has no other structure of this formula, so none was compared.", "r²SCAN puts the magnetic metals Cr, Fe and Co too low in energy beside many of their compounds, so one that has been made can seem unstable, most of all where that element is among its competing phases. In our tests, the formation energies of CoSb, Co₂P, Zr₂Co, HfCo₂, FeGe, FeSi and Cr₃Si lay about 0.1 to 0.2 eV per atom above measured ones, but those of Pt's alloys with Cr or Fe (CrPt₃, FePt, FePt₃ and Fe₃Pt) lay about as far below.", "r²SCAN can give a metal moments that are too large, or that the real one lacks, and can choose the wrong order."], "structure": {"cell": {"a": 8.8, "b": 8.92, "c": 9.219}, "sites": [["Sc", "8l", 0, 0.2079, 0.1819], ["Sc", "8m", 0.2962, 0, 0.2403], ["Sc", "8n", 0.3168, 0.2782, 0], ["Fe", "4e", 0.1291, 0, 0], ["Fe", "4i", 0, 0, 0.3822], ["Ga", "2b", 0, 0.5, 0.5], ["Ga", "2d", 0.5, 0, 0.5]], "relaxed_in": "r²SCAN", "before_relaxation": {"source": "a calculated one from the Alexandria database", "space_group": "Immm", "cell": {"a": 8.71, "b": 8.731, "c": 9.271}, "sites": [["Sc", "8l", 0, 0.2059, 0.1838], ["Sc", "8m", 0.2893, 0, 0.2347], ["Sc", "8n", 0.3109, 0.2822, 0], ["Fe", "4e", 0.1271, 0, 0], ["Fe", "4i", 0, 0, 0.3844], ["Ga", "2b", 0, 0.5, 0.5], ["Ga", "2d", 0.5, 0, 0.5]]}}, "values": {"formation_energy_eV_per_atom": -0.182, "energy_above_hull_meV_per_atom": 54, "cohesive_energy_eV_per_atom": 4.22, "band_gap_eV": 0.0, "states_at_fermi_level_per_eV_per_atom": 0.78, "unenhanced_sommerfeld_coefficient_mJ_per_K2_per_mol_of_atoms": 1.84, "density_g_per_cm3": 4.14, "volume_Å3_per_atom": 20.1, "magnetic_order": "ferromagnetic", "kind_of_order_is_decided_in_this_method": true, "net_moment_μB_per_formula_unit": 2.07, "dimensions_of_bonding": 3, "is_polar": false, "nearest_neighbours_Å": {"Fe–Fe": 2.17, "Sc–Fe": 2.62, "Sc–Ga": 2.85}, "neighbours": {"Sc1": "3 Fe (1 at 2.62 and 2 at 2.75 Å), 1 Ga at 3.10 Å and 9 Sc (4 at 3.24, 2 at 3.31 and 3 at 3.35 Å)", "Sc2": "2 Fe at 2.66 and 2.92 Å, 2 Ga at 2.85 and 2.99 Å and 9 Sc at 3.24 to 3.59 Å", "Sc3": "3 Fe (2 at 2.77 and 1 at 2.98 Å), 2 Ga at 2.96 and 3.42 Å and 9 Sc at 3.22 to 3.35 Å", "Fe1": "1 Fe at 2.27 Å, 8 Sc (2 at 2.66, 4 at 2.75 and 2 at 2.98 Å) and 1 Ga at 3.26 Å", "Fe2": "1 Fe at 2.17 Å and 8 Sc (2 at 2.62, 4 at 2.77 and 2 at 2.92 Å)", "Ga1": "8 Sc (4 at 2.85 and 4 at 2.96 Å) and 2 Fe at 3.26 Å", "Ga2": "12 Sc (4 at 2.99, 4 at 3.10 and 4 at 3.42 Å) [icosahedron]"}, "lowest_mixture_of_other_formulas": [{"formula": "ScFe2", "space_group": "Fd-3m", "share_of_atoms": 0.333, "formation_energy_eV_per_atom": -0.164, "structure_is_from": "the Materials Project"}, {"formula": "Sc2Ga", "space_group": "P6_3/mmc", "share_of_atoms": 0.333, "formation_energy_eV_per_atom": -0.543, "structure_is_by_analogy": true}, {"formula": "Sc", "share_of_atoms": 0.333}], "energy_above_that_mixture_meV_per_atom": 54}, "notes_on_the_results": {"notes": ["The relaxed crystal is itself among the listed phases, one from Alexandria."]}, "run_times": {"relaxation_and_ground_state": ["The learned potential PET-OMat, first guess at the structure, which DFT may not use (18 atoms): 10 s on 4 vCPUs (AMD EPYC).", "r²SCAN single point, 2 runs (18 atoms): 29 s (5×5×5 k-mesh, light settings) and 32 s (3×3×3 k-mesh, spin-polarised) on 4 vCPUs (Intel Xeon).", "r²SCAN single point, 31 runs (spin-polarised): from 10 s (18 atoms, 144 k-points, light settings) to 2.1 min (72 atoms, 64 k-points) on 16 vCPUs, summing to 23 min.", "r²SCAN relaxation, 3 runs (spin-polarised): from 41 s (18 atoms, 108 k-points, 7 steps) to 2.1 min (72 atoms, 36 k-points, 5 steps) on 16 vCPUs (AMD EPYC), summing to 3.7 min.", "r²SCAN single point, 2 runs (18 atoms, spin-polarised, light settings): 31 s (108 k-points) and 32 s (128 k-points) on 16 vCPUs (AMD EPYC).", "r²SCAN single point with band energies (18 atoms, 256 k-points, bands at 102 k-points, spin-polarised): 43 s on 16 vCPUs (AMD EPYC).", "Together these used 7.7 vCPU-hours."]}}